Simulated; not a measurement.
{"formula": "ScCoRuP2", "space_group": "I-4m2", "property": "Mössbauer parameters", "of": {"nucleus": "99Ru"}, "method": {"name": "r²SCAN", "program": "dft", "known_error": "In our tests its isomer shifts missed 11 measured ones by 0.06 mm/s on average, of a range of 1.9."}, "notes": ["The parameters are for atoms at rest. Velocities are for the γ ray of 89.4 keV. The coupling is eQVzz, for the excited level's tabulated quadrupole moment Q of +231 mb (Stone, IAEA, INDC(NDS)-0833, 2021).", "The isomer shift is against Ru metal, from the density at the nucleus by a straight line that is fitted to the measured shifts of 11 sites. Four of those are complex ions, which we calculated in salts of our own choice. We haven't compared this nucleus's calculated couplings with measured ones.", "The remaining notes are on the crystal's structure and ground state.", "r²SCAN puts the magnetic metals Cr, Fe and Co too low in energy beside many of their compounds, so one that has been made can seem unstable, most of all where that element is among its competing phases."], "values": {"sites": {"Ru": {"isomer_shift_mm_per_s": -0.32, "quadrupole_coupling_mm_per_s": 0.01, "Vzz_1e21_V_per_m2": 0.129, "asymmetry": 0, "Vzz_axis": "along c"}}}, "structure": {"cell": {"a": 3.801, "c": 9.412}, "sites": [["Sc", "2a", 0, 0, 0], ["Co", "2c", 0, 0.5, 0.25], ["Ru", "2d", 0, 0.5, 0.75], ["P", "4e", 0, 0, 0.3818]], "relaxed_in": "r²SCAN", "starting_structure": "a calculated one from the Alexandria database"}, "ground_state": {"method": "r²SCAN", "program": "dft", "energy_above_hull_meV_per_atom": 62, "magnetic_order": "none"}, "notes_on_the_results": {"notes": ["By Löwdin's projections, Ru's d orbitals hold 7.62 electrons, and dxy + dx²−y² − (dxz + dyz)/2 − dz² is −0.07, with z along the axis of Vzz. These counts move charge from anions to cations, so they compare only between sites with like neighbours, and to about 0.03 electron. A positive imbalance makes Vzz more positive, but uneven p orbitals, which aren't counted, often outweigh it."]}, "run_times": {"this_property": ["r²SCAN single point with electric field gradients, 2 runs (5 atoms): 24 s (3,087 k-points) and 39 s (5,400 k-points) on 4 vCPUs (AMD EPYC).", "r²SCAN single point (5 atoms, 1,600 k-points): 22 s on 4 vCPUs (AMD EPYC).", "Together these used 5.7 vCPU-minutes."]}}